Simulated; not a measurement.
{"formula": "Mn4N3", "space_group": "I4/mmm", "property": "band gap", "method": {"name": "HSE06, without phonons or spin–orbit coupling", "program": "dft", "known_error": "In our tests HSE06 left no gap in two magnets that are measured to have one of about 1 eV or more."}, "notes": ["The calculation keeps the crystal's symmetry, so it could miss a gap that needs orbitals or charges to order, or atoms to pair.", "The remaining notes are on the crystal's structure and ground state.", "r²SCAN can give a metal moments that are too large, or that the real one lacks, and can choose the wrong order.", "r²SCAN's large moments on Mn made several metals' volumes over 5% too large in our tests."], "structure": {"cell": {"a": 4.171, "c": 8.139}, "sites": [["Mn", "4c", 0, 0.5, 0], ["Mn", "4e", 0, 0, 0.248], ["N", "2a", 0, 0, 0], ["N", "4d", 0, 0.5, 0.25]], "relaxed_in": "r²SCAN", "starting_structure": "a calculated one from the Alexandria database"}, "values": {"band_gap_eV": 0.0}, "ground_state": {"method": "r²SCAN", "program": "dft", "energy_above_hull_meV_per_atom": 27, "band_gap_eV": 0.0, "magnetic_order": "ferrimagnetic"}, "notes_on_the_results": {"notes": ["Neither spin has a gap at the Fermi level in HSE06."]}, "run_times": {"this_property": ["HSE06 single point with band energies, 2 runs (7 atoms, 245 k-points, bands at 12 k-points, spin-polarised): 4.1 to 4.5 min each on 16 vCPUs (AMD EPYC).", "PBEsol+U single point, 2 runs (7 atoms, 32 k-points, spin-polarised): 4 to 6 s each on 4 vCPUs (AMD EPYC).", "PBEsol+U search for the lowest filling of the orbitals (7 atoms, 32 k-points, spin-polarised, light settings): 3 s on 4 vCPUs (AMD EPYC).", "Together these used 2.3 vCPU-hours."]}}